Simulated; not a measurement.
{"formula": "MgCdSi2P4", "space_group": "I-4", "property": "point defect", "of": {"defect": "O on P's site"}, "method": {"name": "r²SCAN supercell at one k-point, searched from several starting structures in PBEsol, corrected for its size, and set against HSE06's band edges", "program": "VASP 6.6.1, with our DFT code for the band edges and the permittivity, and pydefect 0.10.1 for the correction", "known_error": "Twenty donors' levels were 0.15 eV from measured ones on average, but the seven deeper than 0.1 eV were 0.4 off and the worst 1.4; formation energies were 0.5 eV off for Schottky and Frenkel pairs, nearly all in halides, and a like calculation of neutral oxygen vacancies was 0.8 eV off."}, "notes": ["Charges from +1 to −3 were calculated, in a supercell of 48 atoms whose images lie 10.4 Å apart. There, at one mean-value k-point, away from Γ, VASP relaxed 17 defect structures with PBEsol, and then, with r²SCAN, the best at each charge that the defect held. A relaxation stops, often at its first step in the second functional, once it is predicted to gain under 4 meV more in the first or 8 meV in the second, and that gain is counted. One that runs out of steps may have up to 50 meV left. The size correction (after Kumagai and Oba) uses a static permittivity of 10.9 to 11.1 by axis.", "O₂ is taken as no richer than at 1000 K and 1 bar, and all else is at 0 K.", "The remaining notes are on the crystal's structure and ground state.", "The gap in r²SCAN is typically 20 to 30% too narrow, by our tests."], "caution": "Some of these results are doubtful; see the notes after them.", "structure": {"cell": {"a": 5.702, "c": 10.355}, "sites": [["Mg", "2a", 0, 0, 0], ["Cd", "2c", 0, 0.5, 0.25], ["Si", "2b", 0, 0, 0.5], ["Si", "2d", 0, 0.5, 0.75], ["P", "8g", 0.2056, 0.253, 0.6231]], "relaxed_in": "r²SCAN", "starting_structure": "a calculated one from the Open Quantum Materials Database"}, "values": {"host_band_gap_eV": 2.11, "stable_charges": [1, 0, -1], "transition_levels": [{"charges": "+1/0", "above_valence_band_eV": 1.25, "below_conduction_band_eV": 0.86}, {"charges": "0/-1", "above_valence_band_eV": 1.52, "below_conduction_band_eV": 0.59}], "formation_energy_with_fermi_level_at_valence_band_top_eV": {"+1": 1.29, "0": 2.54, "-1": 4.06, "-2": 6.77}, "formation_energy_with_fermi_level_in_mid_gap_eV": 2.34, "growth_for_these_energies": {"favours_the_defect": "most", "chemical_potentials_from_elements_at_0_K_eV": {"O": -4.69, "P": -0.36}, "in_equilibrium_with": ["elemental Si", "solid CdSiP₂ from the Materials Project", "solid Mg₂SiO₄ from the Materials Project"]}, "unpaired_electrons": {"+1": 0, "0": 1, "-1": 0}, "capture_of_a_carrier": {"charge_before": 0, "captures": "hole", "zero_phonon_line_eV": 1.25, "relaxation_energy_eV": 0.55, "mean_phonon_energy_meV": 27, "huang_rhys_factor": null, "classical_barrier_to_nonradiative_capture_eV": 0.23, "emission_peak_if_radiative_eV": 0.71, "emission_width_at_300_K_eV": 0.41}}, "ground_state": {"method": "r²SCAN", "program": "our DFT code", "energy_above_hull_meV_per_atom": 0, "magnetic_order": "none"}, "notes_on_the_results": {"notes": ["Aligned by the mean electrostatic potential, HSE06's valence-band top lies 0.30 eV below r²SCAN's, and its conduction-band bottom 0.08 eV above r²SCAN's, whose gap is 1.73 eV with the supercell's settings. Unless it is said below, a deep level stays put while those edges move, so its depth changes by that edge's shift.", "At a charge of +1, it has 2 Si at 1.79 Å and 1 Mg at 2.39 Å, where P had 2 Si at 2.25 Å, 1 Mg at 2.54 Å and 1 Cd at 2.57 Å (of which 1 Cd is now 3.49 Å away), and lies 0.5 Å off the site. At a charge of 0, with one unpaired electron and 53% of the atoms' spin on one Si, it has 1 Si at 1.65 Å, 1 Mg at 1.99 Å and 1 Cd at 2.55 Å, where P had 2 Si at 2.25 Å, 1 Mg at 2.54 Å and 1 Cd at 2.57 Å (of which 1 Si is now 3.11 Å away), and lies 0.7 Å off the site. At a charge of −1, it has 1 Si at 1.62 Å, 1 Mg at 1.94 Å and 1 Cd at 2.51 Å, where P had 2 Si at 2.25 Å, 1 Mg at 2.54 Å and 1 Cd at 2.57 Å (of which 1 Si is now 3.05 Å away), and lies 0.9 Å off the site.", "At a charge of 0 the defect can capture a hole from the valence-band top, which frees 1.25 eV. The atoms then move, by 9.3 amu^½ Å in mass-weighted distance, and give 0.55 eV to phonons, so the emission peaks at 0.71 eV. By the forces that set off that motion, the phonons' mean energy is 27 meV, and so the Huang–Rhys factor is 20. That makes the band 0.29 eV wide at half its height in the cold, and 0.41 eV at 300 K. The two states' parabolas cross 0.23 eV up, which is the classical barrier to capture without light. Any error in HSE06's gap passes into these energies. Stiff modes rule the phonons' mean energy, and far softer ones the atoms' motion, so that Huang–Rhys factor can't be trusted. In our tests in GaN, this method's emission peaks were 0.15 to 0.9 eV too low.", "With the Fermi level at the valence-band top, the formation energy is 9.82 eV at a charge of −3. By these runs that charge is never stable, and in a larger cell the defect may not keep it.", "At a charge of −2, where it isn't stable, the last carriers may be the band's own, which only so small a cell holds near the defect. Only the nearest neighbours are listed, so longer bonds may be left out."]}, "run_times": {"this_property": ["Our DFT code, r²SCAN single point (8 atoms, 4×4×4 k-mesh): 4 s on 4 vCPUs (AMD EPYC 9R05).", "Our DFT code, HSE06 single point with band energies (8 atoms, 4×4×4 k-mesh, bands at 2 k-points): 31 s on 16 vCPUs (AMD EPYC).", "Our DFT code, r²SCAN single point with band energies (8 atoms, 5×5×5 k-mesh, bands at 4 k-points): 8 s on 4 vCPUs (Intel Xeon 6975P-C).", "Our DFT code, r²SCAN DFPT Γ-point phonons, permittivity and Born charges with their ground state (8 atoms, 5×5×5 k-mesh, further k-points of its own for the field's response): 2.2 min on 4 vCPUs (Intel Xeon Platinum 8488C).", "pydefect, finite-size charge corrections, 20 runs: 1 to 3 s each on 4 vCPUs, summing to 42 s.", "Its runs, timed or not, include those on the perfect crystal, and any on an element, but not those behind its hull of competing phases."]}}